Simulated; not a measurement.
{"formula": "PdBiSb", "space_group": "P4/nmm", "property": "Mössbauer parameters", "of": {"nucleus": "121Sb"}, "method": {"name": "r²SCAN+rVV10", "program": "dft", "known_error": "In our tests its isomer shifts missed 16 measured ones by 0.5 mm/s on average, and its quadrupole couplings missed 83 measured ones of various elements, three of them Sb's, by 10% in the median."}, "notes": ["The parameters are for atoms at rest. Velocities are for the γ ray of 37.13 keV. The coupling is eQVzz, for the ground level's tabulated quadrupole moment Q of −543 mb (Stone, IAEA, INDC(NDS)-0833, 2021).", "The isomer shift is against InSb, from the density at the nucleus by a straight line that is fitted to the measured shifts of 16 sites. In our tests that line put InSb itself at +0.47 mm/s, and not at zero. How well it ranks similar crystals hasn't been tested.", "Spin–orbit coupling is left out, which can move the gradients at and beside Bi and Sb. In our tests it moved some heavy elements' by next to nothing, and Bi's in Bi₂Se₃ by over half."], "caution": "The crystal's structure or ground state is in some doubt; see the notes after the results.", "values": {"sites": {"Sb": {"isomer_shift_mm_per_s": -2.55, "quadrupole_coupling_mm_per_s": 3.06, "Vzz_1e21_V_per_m2": -6.97, "asymmetry": 0, "Vzz_axis": "along c"}}}, "structure": {"origin_choice": 2, "cell": {"a": 4.722, "c": 6.652}, "sites": [["Pd", "2c", 0.25, 0.25, 0.2734], ["Bi", "2a", 0.75, 0.25, 0], ["Sb", "2b", 0.75, 0.25, 0.5]], "relaxed_in": "r²SCAN+rVV10", "starting_structure": "a calculated one from the Alexandria database"}, "ground_state": {"method": "r²SCAN+rVV10", "program": "dft", "energy_above_hull_meV_per_atom": 53, "magnetic_order": "none"}, "notes_on_the_results": {"notes": ["By Löwdin's projections, Sb's valence shell holds 1.77 s and 3.21 p electrons, of which the p orbital along the axis of Vzz holds 1.11 electrons, and the two across it 1.05 each on average. These counts move charge from anions to cations, so they compare only between sites with like neighbours, and to about 0.03 electron. In our tests an imbalance of under 0.2 electron followed the gradient poorly. In a few test crystals an s electron was worth about −19 mm/s of shift, and a p electron +1.", "The remaining notes are on the crystal's structure and ground state.", "Another structure of this formula, one built by analogy with a form of PtBiSb, in space group P2_13, lies 36 meV per atom below the crystal."]}, "run_times": {"this_property": ["r²SCAN+rVV10 single point with electric field gradients (6 atoms, 2,592 k-points): 12 s on 16 vCPUs (Intel Xeon).", "r²SCAN+rVV10 single point with electric field gradients (6 atoms, 1,280 k-points): 31 s on 4 vCPUs (Intel Xeon).", "r²SCAN+rVV10 single point (6 atoms, 576 k-points): 30 s on 4 vCPUs (Intel Xeon).", "Together these used 7.3 vCPU-minutes."]}}